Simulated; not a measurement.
{"formula": "Mg2VPt9", "space_group": "P4/mmm", "property": "orbital make-up of the electronic states", "method": {"name": "r²SCAN, with Löwdin's projections of the states", "program": "our DFT code", "known_error": "In our tests on 61 crystals, our DFT code and VASP agreed within 0.05 eV on a centre and 1 point on a share nine times in ten, but another choice of orbitals often changes a share by 10 to 60% of itself, and typically moves a centre by 0.1 eV, or by 0.3 for an early metal's d and 0.7 for a metal's p."}, "notes": ["Our DFT code projects the states on free atoms' orbitals, made orthogonal by Löwdin's method, and our own script averages over energy, so counts and shares are approximate.", "A shell's centre is the mean energy of the middle 80% of its filled states, over all its element's atoms, and its marks are the means around their 10% and 90% points. Its count includes its share of the bonds, so a formally empty shell has one too.", "Energies are from the Fermi level, and states are counted down to −12 eV, or −17 for V 3d. A shell may have gaps between its marks, so its centre is a mean and needn't be a level. Weight in a distant band can pull a mark far out, and the centre too.", "Densities of states are of both spins, and are converged to about 5%, except beside narrow peaks and in dips. Those at the Fermi level are averaged over about 0.1 eV, so beside a steep edge they take in its tail.", "The rest of the states lies in shells that aren't named, such as most elements' outer s, or in no orbital, as between the atoms. Most metals' empty p shells aren't projected on, so their neighbours' counts and shares take in part of that weight.", "These states are calculated without spin–orbit coupling, which would split Pt 5d.", "The remaining notes are on the crystal's structure and ground state.", "A non-collinear magnetic order, of which none was calculated, may be lower.", "r²SCAN can give a metal moments that are too large, or that the real one lacks, and can choose the wrong order."], "caution": "The crystal's structure or ground state is in some doubt; see the notes after the results.", "structure": {"cell": {"a": 3.912, "c": 11.741}, "sites": [["Mg", "2g", 0, 0, 0.3351], ["V", "1a", 0, 0, 0], ["Pt", "1c", 0.5, 0.5, 0], ["Pt", "2e", 0, 0.5, 0.5], ["Pt", "2h", 0.5, 0.5, 0.3314], ["Pt", "4i", 0, 0.5, 0.1612]], "relaxed_in": "r²SCAN", "starting_structure": "a calculated one from the Alexandria database"}, "values": {"filled_shells": {"V 3d": {"electrons_per_atom": 3.8, "centre_eV": -2.49, "lower_mark_eV": -5.9, "upper_mark_eV": -0.3}, "Pt 5d": {"electrons_per_atom": 9.0, "centre_eV": -3.54, "lower_mark_eV": -6.0, "upper_mark_eV": -1.1}}, "states_at_the_fermi_level_per_eV_per_atom": 0.84, "mean_states_per_eV_per_atom_in_ranges_from_the_fermi_level": {"−1.5 to 0 eV": 0.81, "−0.3 to 0 eV": 0.77, "0 to 0.3 eV": 0.73, "0 to 1.5 eV": 0.59}, "shares_at_the_fermi_level_percent": {"Pt 5d": 74, "V 3d": 15, "the rest": 11}, "states_at_the_fermi_level_per_eV_per_atom_of_its_element": {"V 3d": 1.49, "Pt 5d": 0.83}}, "ground_state": {"method": "r²SCAN", "program": "our DFT code", "energy_above_hull_meV_per_atom": 0, "magnetic_order": "antiferromagnetic", "kind_of_order_is_decided_in_this_method": false}, "notes_on_the_results": {"notes": ["Within 1.5 eV of the Fermi level the density of states, per eV and atom and averaged over about 0.1 eV, is highest (1.14) at the lower end of that range. Within 1.5 eV of the Fermi level it is lowest (0.39) at +1.15 eV.", "The remaining notes are on the crystal's structure and ground state.", "The magnetic order is undecided, since the lowest states are too close to rank with confidence."]}, "run_times": {"this_property": ["Our DFT code, r²SCAN single point with density of states (24 atoms, 7×7×7 k-mesh, 12×12×12 k-mesh for the density of states, spin-polarised): 6.1 min on 16 vCPUs (Intel Xeon)."]}}